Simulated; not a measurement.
{"formula": "La2Y3Co", "space_group": "P-1", "property": "electric field gradients and quadrupole couplings", "method": {"name": "r²SCAN", "program": "dft", "known_error": "In our tests on 74 crystals, none a known magnet or with a U, 83 quadrupole couplings lay typically 10% from the measured ones, but small ones can be far off, and in four salts with nearly degenerate d orbitals Fe's Mössbauer splittings were mostly 1.6 to 3 times too large."}, "notes": ["The gradients are for atoms at rest. Vzz is the tensor's principal value of largest size. A coupling is the size of eQVzz/h, for the isotope's tabulated quadrupole moment Q (Stone, IAEA, INDC(NDS)-0833, 2021). A site's number counts its element's sites in the structure's order.", "The gradients are those of the magnetic state, whose order, uneven filling of the orbitals or slight distortion can give a site a gradient or an asymmetry that the structure's symmetry forbids. Where it makes a site's atoms differ, the largest is given. An NQR line leaves out the hyperfine field of that order, which would split it.", "The remaining notes are on the crystal's structure and ground state.", "r²SCAN puts the magnetic metals Cr, Fe and Co too low in energy beside many of their compounds, so one that has been made can seem unstable, most of all where that element is among its competing phases.", "r²SCAN can give a metal moments that are too large, or that the real one lacks, and can choose the wrong order."], "caution": "Some of these results are doubtful; see the notes after them.", "values": {"sites": {"La1": {"Vzz_1e21_V_per_m2": 4.89, "asymmetry": 0.87, "isotope": "139La", "quadrupole_coupling_size_MHz": 24.3, "highest_NQR_line_MHz": 4.79}, "La2": {"Vzz_1e21_V_per_m2": -7.13, "asymmetry": 0.88, "isotope": "139La", "quadrupole_coupling_size_MHz": 35.5, "highest_NQR_line_MHz": 6.97}, "Y1": {"Vzz_1e21_V_per_m2": 7.41, "asymmetry": 0.67}, "Y2": {"Vzz_1e21_V_per_m2": 5.91, "asymmetry": 0.71}, "Y3": {"Vzz_1e21_V_per_m2": -4.04, "asymmetry": 0.82}, "Co": {"Vzz_1e21_V_per_m2": -4.29, "asymmetry": 0.84, "Vzz_axis": "at 78° to its shortest bond (to Y)", "isotope": "59Co", "quadrupole_coupling_size_MHz": 43.6, "highest_NQR_line_MHz": 8.63}}}, "structure": {"cell": {"a": 6.737, "b": 6.848, "c": 8.605, "alpha": 80.25, "beta": 71.53, "gamma": 81.68}, "sites": [["La", "2i", 0.1259, 0.1724, 0.0858], ["La", "2i", 0.2826, 0.6668, 0.1514], ["Y", "2i", 0.0969, 0.22, 0.4809], ["Y", "2i", 0.3115, 0.4838, 0.6797], ["Y", "2i", 0.4019, 0.9419, 0.715], ["Co", "2i", 0.3247, 0.8103, 0.4397]], "relaxed_in": "r²SCAN", "starting_structure": "a calculated one from the Alexandria database"}, "ground_state": {"method": "r²SCAN", "program": "dft", "energy_above_hull_meV_per_atom": 77, "magnetic_order": "antiferromagnetic"}, "notes_on_the_results": {"notes": ["By Löwdin's projections, Co's d orbitals hold 7.92 electrons, and dxy + dx²−y² − (dxz + dyz)/2 − dz² is 0.00, with z along the axis of Vzz. These counts move charge from anions to cations, so they compare only between sites with like neighbours, and to about 0.03 electron. A positive imbalance makes Vzz more positive, but uneven p orbitals, which aren't counted, often outweigh it.", "At La1, La2, Y1, Y2 and Y3, a coarser mesh of k-points may change the gradient by up to a quarter, or by 0.04 × 10²¹ V/m² where it is small.", "Where the asymmetry is near 1, Vzz's sign and axis say little."]}, "run_times": {"this_property": ["r²SCAN single point with electric field gradients, with its SCF unconverged (24 atoms, 280 k-points, spin-polarised): 22 min on 16 vCPUs (Intel Xeon).", "r²SCAN single point with electric field gradients, 2 runs (24 atoms, spin-polarised): 22 min (140 k-points) and 39 min (280 k-points) on 32 vCPUs (Intel Xeon).", "r²SCAN single point (24 atoms, 144 k-points, spin-polarised): 25 min on 32 vCPUs (Intel Xeon).", "Together these used 52 vCPU-hours."]}}